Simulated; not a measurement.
{"formula": "C8H8CuN2O6", "space_group": "P2_1/c", "property": "effective masses", "method": {"name": "r²SCAN+rVV10 without spin–orbit coupling or phonons, as the bare bands' conductivity masses, averaged over each edge's carriers at 300 K", "program": "The DFT code and BoltzTraP2 26.3.1", "known_error": "We have no test on magnets or on bands as narrow as its electrons' and holes', whose masses depend strongly on the functional, and whose real carriers often hop as small polarons."}, "notes": ["A carrier's mass is the harmonic mean over directions.", "The distance to the next band is the least at one k-point, among the states within 0.1 eV of the edge.", "A density-of-states mass is that of one band with both spins which would hold as many carriers.", "The moments are held in their order, which a real crystal may have lost at 300 K. Another order, even of nearly the same energy, can halve or double a heavy mass.", "Values are capped at 50 mₑ. A heavier mass is only rough, and the interpolation's noise can make it far too light.", "Coordinates of k are in the reciprocal axes of the conventional cell.", "The remaining notes are on the crystal's structure and ground state.", "r²SCAN binds monovalent Cu in oxides too weakly against divalent Cu and the metal, by about 0.1 eV for each Cu atom in our test against measurement. So it makes Cu₂O unstable against CuO and Cu, though the real one is stable.", "Without a U, the gap in r²SCAN+rVV10 of a compound with moments on an open d shell can be several times too narrow.", "r²SCAN+rVV10 can choose the wrong magnetic order, or give one to a crystal that really has none."], "caution": "Some of these results are doubtful; see the notes after them.", "values": {"electron_mass_mₑ": "over 50", "electron_masses_by_direction_mₑ": {"along b": "over 50", "at 8° from the normal to the bc plane": "over 50", "at 8° from c": "over 50"}, "electron_density_of_states_mass_mₑ": 13, "effective_density_of_conduction_states_at_300_K_per_cm3": 1.2e+21, "conduction_bottom_at": "zone-boundary point k = (0.5, 0, 0)", "distance_to_the_next_conduction_band_of_its_spin_eV": 0.0, "distance_to_the_conduction_bottom_of_the_other_spin_eV": 2.63, "hole_mass_mₑ": "over 50", "hole_masses_by_direction_mₑ": {"along a": 25, "along b": "over 50", "normal to the ab plane": "over 50"}, "hole_density_of_states_mass_mₑ": 16, "effective_density_of_valence_states_at_300_K_per_cm3": 1.5e+21, "valence_top_at": "zone-boundary point k = (0.5, 0, 0)", "distance_to_the_next_valence_band_of_its_spin_eV": 0.0, "distance_to_the_valence_top_of_the_other_spin_eV": 0.12}, "structure": {"cell": {"a": 6.267, "b": 8.281, "c": 9.8, "beta": 106.36}, "sites": [["N", "4e", 0.3009, 0.1402, 0.9266], ["H", "4e", 0.1201, 0.6412, 0.176], ["H", "4e", 0.1734, 0.6014, 0.7582], ["H", "4e", 0.4856, 0.5428, 0.1532], ["H", "4e", 0.5214, 0.673, 0.301], ["Cu", "2a", 0, 0, 0], ["C", "4e", 0.1396, 0.6969, 0.9669], ["C", "4e", 0.2215, 0.7179, 0.1279], ["C", "4e", 0.3966, 0.2285, 0.8742], ["C", "4e", 0.466, 0.6671, 0.1848], ["O", "4e", 0.0298, 0.6881, 0.3939], ["O", "4e", 0.1977, 0.6168, 0.6602], ["O", "4e", 0.1873, 0.5698, 0.9139]], "relaxed_in": "r²SCAN+rVV10", "starting_structure": "a measured one from the Crystallography Open Database"}, "ground_state": {"method": "r²SCAN+rVV10", "program": "dft", "energy_above_hull_meV_per_atom": 252, "magnetic_order": "ferromagnetic", "kind_of_order_is_decided_in_this_method": false}, "notes_on_the_results": {"notes": ["Electrons, whose edge lies at the zone-boundary point k = (0.5, 0, 0): 57 mₑ along b, 87 at 8° from the normal to the bc plane and 290 at 8° from c, with a harmonic mean of 92. Their density-of-states mass, that of one band with both spins which would hold as many carriers as all their valleys do, is 12.9 mₑ. At the edge's own wavevector, the next band of its spin lies 0.04 eV higher. Among the states within 0.1 eV of the edge, that vertical distance falls to zero. The other spin's edge lies about 2.63 eV higher.", "Holes, whose edge lies at the zone-boundary point k = (0.5, 0, 0): 25.0 mₑ along a, 380 along b and 480 normal to the ab plane, with a harmonic mean of 67. Their density-of-states mass, that of one band with both spins which would hold as many carriers as all their valleys do, is 15.6 mₑ. At the edge's own wavevector, the next band of its spin lies 0.01 eV lower. Among the states within 0.1 eV of the edge, that vertical distance falls to zero. The other spin's edge lies about 0.12 eV lower.", "HSE06 puts the valence top at Γ, so the holes' masses may differ from these.", "The gap of these bands, 1.92 eV, is well under HSE06's, 4.45, but HSE06 can overstate the gaps of such compounds, so either may be the nearer.", "The remaining notes are on the crystal's structure and ground state.", "Its volume ends 7% smaller than in the measured structure from which it began. The calculation leaves out thermal and zero-point expansion.", "The magnetic order is undecided, since the lowest states are too close to rank with confidence."]}, "run_times": {"this_property": ["r²SCAN+rVV10 single point with band energies, 4 runs (50 atoms, 72 k-points, spin-polarised): from 35 s (bands at 40 k-points) to 2.1 min (bands at 320 k-points) on 16 vCPUs (AMD EPYC), summing to 5.5 min.", "BoltzTraP2, band interpolation and Boltzmann transport (50 atoms, 6 bands, 86 irreducible k-points): 3 s on 4 vCPUs (Intel Xeon).", "Together these used 89 vCPU-minutes."]}}